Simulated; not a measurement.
{"formula": "CsNpNbO6", "space_group": "Imma", "property": "orbital make-up of the electronic states", "method": {"name": "r²SCAN+U (U = 1 eV on Np), with Löwdin's projections of the states", "program": "dft", "known_error": "We haven't tested it with a U on an f shell, and without a U another choice of orbitals often changes a share by 10 to 60% of itself, and typically moves a centre by 0.1 eV, or by 0.3 for an early metal's d and 0.7 for a metal's p."}, "notes": ["The DFT code projects the states on free atoms' orbitals, made orthogonal by Löwdin's method, and our own script averages over energy, so counts and shares are approximate.", "A shell's centre is the mean energy of the middle 80% of its filled states, over all its element's atoms, and its marks are the means around their 10% and 90% points. Its count includes its share of the bonds, so a formally empty shell has one too.", "What a shell has below the lowest energy that is counted, as in the 2s bands of N, O and F, is left out, so its count can be short.", "Energies are from the valence-band top, and states are counted down to −12 eV, or −17 for Cs 5p. A shell may have gaps between its marks, so its centre is a mean and needn't be a level. Weight in a distant band can pull a mark far out, and the centre too.", "The U lowers the filled states of the shell that it acts on and raises the empty ones, so these figures depend on its size.", "In reality the 5f states of Np are much changed by spin–orbit coupling and by correlation, which are left out, so their figures are only a rough guide.", "The shares of the highest filled and the lowest empty state are means over any states that are degenerate with them. Those within 0.3 eV can differ, since a flatter band nearby can outweigh that state.", "The rest of the states lies in shells that aren't named, such as most elements' outer s, or in no orbital, as between the atoms. Most metals' empty p shells aren't projected on, so their neighbours' counts and shares take in part of that weight.", "The empty d shell of Cs isn't projected on, so the other atoms' shares take in part of that weight.", "The d shell of Np is wide enough to take in part of the neighbours' states, so its weight in the filled states can be too high.", "These states are calculated without spin–orbit coupling, which would split Cs 5p.", "The remaining notes are on the crystal's structure and ground state.", "The ground state's moments on neptunium are the spins alone, without the orbital moments that spin–orbit coupling brings. The real moments on neptunium, and their order, may be quite different, or they may vanish.", "With spin–orbit coupling a gap in r²SCAN+U is usually too narrow, so it needn't be nearer the real one than the gap without.", "r²SCAN+U can choose the wrong magnetic order, or give one to a crystal that really has none."], "caution": "The crystal's structure or ground state is in some doubt; see the notes after the results.", "values": {"filled_shells": {"Cs 5p": {"electrons_per_atom": 6.0, "centre_eV": -6.48, "lower_mark_eV": -6.6, "upper_mark_eV": -6.1}, "Np 6d": {"electrons_per_atom": 1.6, "centre_eV": -3.24, "lower_mark_eV": -4.7, "upper_mark_eV": -1.6}, "Np 5f": {"electrons_per_atom": 3.5, "centre_eV": -1.46, "lower_mark_eV": -3.1, "upper_mark_eV": -0.4}, "Nb 4d": {"electrons_per_atom": 2.4, "centre_eV": -3.55, "lower_mark_eV": -4.8, "upper_mark_eV": -1.7}, "O 2p": {"electrons_per_atom": 4.7, "centre_eV": -2.11, "lower_mark_eV": -4.1, "upper_mark_eV": -0.5}}, "shares_within_0.3_eV_of_the_valence_band_top_percent": {"O 2p": 88, "Np 5f": 6, "the rest": 5}, "shares_within_0.3_eV_of_the_conduction_band_bottom_percent": {"Np 5f": 78, "Nb 4d": 13, "O 2p": 6, "Np 6d": 1, "the rest": 2}, "shares_of_the_highest_filled_state_percent": {"O 2p": 87, "Np 5f": 7, "the rest": 5}, "shares_of_the_lowest_empty_state_percent": {"Np 5f": 64, "Nb 4d": 34, "O 2p": 1, "the rest": 1}}, "structure": {"cell": {"a": 7.436, "b": 7.787, "c": 10.713}, "sites": [["Cs", "4e", 0, 0.25, 0.6164], ["Np", "4a", 0, 0, 0], ["Nb", "4c", 0.25, 0.25, 0.25], ["O", "4e", 0, 0.25, 0.3056], ["O", "4e", 0, 0.25, 0.9262], ["O", "16j", 0.194, 0.0671, 0.1253]], "relaxed_in": "r²SCAN+U (U = 1 eV on Np)", "starting_structure": "a calculated one from the Alexandria database"}, "ground_state": {"method": "r²SCAN+U", "program": "dft", "energy_above_hull_meV_per_atom": 0, "magnetic_order": "antiferromagnetic"}, "notes_on_the_results": {"notes": ["The highest energy at which Cs 5p holds most of the states is −6.30 eV, and the next band begins 1.05 eV above that.", "The remaining notes are on the crystal's structure and ground state.", "The electrons with a U may settle in several states, and this is the lowest that a search found in this cell.", "The ground state's band edges weren't searched for again with spin–orbit coupling, so its gap with that may be too wide."]}, "run_times": {"this_property": ["r²SCAN+U single point with density of states (36 atoms, 48 k-points, 336-point k-mesh for the density of states, spin-polarised): 3.3 min on 16 vCPUs (Intel Xeon)."]}}